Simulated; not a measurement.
{"formula": "PbZrO3", "space_group": "Pbam", "property": "a dopant's or impurity's charge states, levels and formation energy", "of": {"defect": "Mg on Pb's site", "site": ["Pb", "4g", 0.2027, 0.1301, 0]}, "series": ["Guests on Pb's site in PbZrO3 (Pbam)", "Mg on Pb's site in different crystals"], "results": {"r²SCAN": {"method": {"name": "r²SCAN supercell at one k-point, searched from several starting structures in PBEsol, corrected for its size, and set against HSE06's band edges, with the energies of the states that are stable or nearly so from a larger supercell of 160 atoms", "program": "VASP 6.6.1 for the supercells and the alignment of the band edges, and our DFT code for the host's permittivities, gap in HSE06 and competing phases, with our own scripts for the search, the relaxations and the size correction", "known_error": "As it's run here, against 16 measured levels of s and p elements on a site (12 in Si or Ge), this method was 0.09 eV off on average, or 7% of the gap (34% at worst), where guessing mid-gap is 31% off. That passed our mark. It gave no value for 2 more. The tests of the method as it's run here weren't blind: the calculation, and our rules for which values count, were refined after results on those cases had been seen, though nothing was fitted to them. Localised holes have come out as much as 0.8 eV too deep, which for Zn in Ga₂O₃ was 108% of the measured depth. Formation energies were checked only for 8 interstitial 3d metals in Si, and were 0.43 eV (16%) from measured ones on average, and mostly too low.", "formation_energies": "They are VASP's, all raised by 0.06 eV, which is our DFT code's difference from it on single points at a charge of 0, each with its own elements. That is because VASP's PAW files here are lighter."}, "values": {"host_band_gap_in_HSE06_eV": 3.85, "stable_charges": null, "transition_levels": [{"charges": "+1/0", "above_valence_band_eV": null, "below_conduction_band_eV": null}, {"charges": "0/-2", "above_valence_band_eV": 3.54, "below_conduction_band_eV": 0.31}], "formation_energy_with_fermi_level_at_valence_band_top_eV": {"+1": null, "0": 1.34, "-1": 5.22, "-2": 8.43}, "formation_energy_with_fermi_level_in_mid_gap_eV": 1.34, "growth_for_these_energies": {"favours_the_defect": "most", "chemical_potentials_from_elements_at_0_K_eV": {"Mg": -4.85, "Pb": -1.39}, "in_equilibrium_with": ["the phases into which the crystal would decompose, in its place", "solid PbO from the Materials Project", "solid MgO from the Materials Project"]}, "unpaired_electrons": {"+1": 1, "0": 0, "-2": 0}}, "bader_charges": {"method": "Bader's partition of r²SCAN's density in our DFT code, on VASP's structures and spins, in units of e. They are usually much smaller than formal charges.", "by_the_cell's_charge": {"0": {"guest": 1.76, "atom_that_it_replaces": 1.37, "nearest_neighbours": [{"element": "O", "count": 4, "mean_charge": -1.44, "in_the_perfect_crystal": -1.35}]}, "−2": {"guest": 1.75, "atom_that_it_replaces": 1.37, "nearest_neighbours": [{"element": "O", "count": 4, "mean_charge": -1.45, "in_the_perfect_crystal": -1.35}]}}}, "second_code": {"method": "Our DFT code repeated the stable states in r²SCAN as single points on VASP's structures and spins, with its own PAW files and its own energies of the elements. It then searched each for a lower electronic state, with the spin free and the atoms held. The structures, the band edges, any change in a larger supercell and any hydrogen-like estimate are taken from the first calculation, so those aren't checked. For a localised carrier only the closed shell at its structure was repeated, since its energy is taken from that.", "levels_above_valence_band": {"(0/−2)": {"VASP_eV": 3.54, "dft_eV": 3.54, "difference_as_percent_of_the_gap": -0.2}}, "formation_energy_from_the_elements_in_mid_gap": {"VASP_eV": -2.18, "dft_eV": -2.12, "difference_as_percent": 2.7}, "search_by_charge": {"0": "It found no state more than 0.05 eV lower.", "−2": "It found no state more than 0.05 eV lower."}}}, "HSE06": {"method": {"name": "HSE06 supercell at one k-point, with the atoms relaxed from where r²SCAN left them after a search in PBEsol, and also from where the other hybrid did, and corrected for its size, with r²SCAN's changes of energy in a larger supercell of 160 atoms", "program": "Our DFT code, after the semilocal runs in VASP 6.6.1, with our own scripts for the search, the relaxations and the size correction", "known_error": "As it's run here, against 18 measured levels of s and p elements on a site (13 in Si or Ge), this method was 0.08 eV off on average, or 9% of the gap (36% at worst), and mostly too high, where guessing mid-gap is 32% off. That passed our mark. The tests of the method as it's run here weren't blind: the calculation, and our rules for which values count, were refined after results on those cases had been seen, though nothing was fitted to them. It usually binds a localised hole less deeply than the study in r²SCAN does."}, "values": {"host_band_gap_eV": 3.93, "stable_charges": [2, 0, -2], "transition_levels": [{"charges": "+2/0", "above_valence_band_eV": 0.43, "below_conduction_band_eV": 3.49}, {"charges": "0/-2", "above_valence_band_eV": 3.5, "below_conduction_band_eV": 0.42}]}}, "DD-RSH-CAM": {"method": {"name": "DD-RSH-CAM supercell at one k-point, with the atoms relaxed from where r²SCAN left them after a search in PBEsol, and also from where the other hybrid did, and corrected for its size, with r²SCAN's changes of energy in a larger supercell of 160 atoms", "program": "Our DFT code, after the semilocal runs in VASP 6.6.1, with our own scripts for the search, the relaxations and the size correction", "known_error": "As it's run here, against 16 measured levels of s and p elements on a site (13 in Si or Ge), this method was 0.10 eV off on average, or 10% of the gap (42% at worst), and mostly too high, where guessing mid-gap is 31% off. That passed our mark. It gave no value for 2 more. The tests of the method as it's run here weren't blind: the calculation, and our rules for which values count, were refined after results on those cases had been seen, though nothing was fitted to them. Localised holes have come out over 1 eV too deep, which for Li in MgO is over 150% of the measured depth."}, "values": {"host_band_gap_eV": 4.42, "stable_charges": [2, 0, -2], "transition_levels": [{"charges": "+2/0", "above_valence_band_eV": 0.72, "below_conduction_band_eV": 3.7}, {"charges": "0/-2", "above_valence_band_eV": 3.75, "below_conduction_band_eV": 0.67}]}}}, "formation_energy_from_the_elements_in_mid_gap": {"about": "The guest comes from its element at 0 K, and any atom that it replaces returns to its own, so no compound limits their chemical potentials. The Fermi level is in the middle of HSE06's gap, and each method has its own lowest charge there. The elements have r²SCAN's structures and magnetic orders in each method, but for weak moments and moves worth under 0.05 eV, and any change that r²SCAN found in a larger supercell is added in each. Unless it's noted otherwise, the r²SCAN and rev-vdW-DF2 values are VASP's, shifted by our DFT code's difference from it on single points in r²SCAN. The HSE06 value comes from the same code and supercells as its levels, with no dispersion forces. The rev-vdW-DF2 value comes from single points in VASP on r²SCAN's structures and spins, at each charge within 0.5 eV of the lowest in r²SCAN. HSE06's and rev-vdW-DF2's formation energies haven't been checked against measurements.", "r²SCAN": {"program": "VASP, shifted towards our DFT code", "charge": 0, "energy_eV": -2.12}, "HSE06": {"program": "our DFT code", "charge": 0, "energy_eV": -2.18, "by_charge_with_fermi_level_at_valence_band_top_eV": {"+2": -3.04, "0": -2.18, "−2": 4.83}}, "rev-vdW-DF2": {"program": "VASP, shifted towards our DFT code", "charge": 0, "energy_eV": -2.08}, "agreement": {"on_the_sign": "they agree", "spread_eV": 0.1, "spread_as_percent_of_the_mean_size": 5}}, "explaining_quantities": {"about": "These are for the first supercell, and the charges that came out stable, except those whose energy is only an estimate. Each functional relaxes from the last one's structure, and stops once it's predicted to gain under 8 meV more (16 in r²SCAN, after its first step), so distances may be a few hundredths of an Å off its own minimum, or still the last one's. One k-point can split bonds that should be equal, by as much as 6% for a soft centre in a narrow gap, and so a splitting of that size doesn't show a real distortion. A guest's move off its site may be false too. Orbitals are Kohn–Sham ones at the supercell's one k-point, which misses the band edges, and count from that functional's own valence-band top with no correction for the cell's charge, so they aren't transition levels. The nearest atoms needn't all be bonded.", "host_band_edges_on_r²SCAN's_structure_with_the_mean_potentials_aligned": {"r²SCAN": {"valence_band_top_eV": 0.0, "conduction_band_bottom_eV": 3.27}, "HSE06": {"valence_band_top_eV": -0.44, "conduction_band_bottom_eV": 3.41}}, "host_static_permittivity_in_r²SCAN_principal_values": [45.6, 101.4, 156.6], "r²SCAN": {"moments_and_shares": "within VASP's atomic spheres", "nearest_atoms_of_the_replaced_atom_Å": {"O": [2.42, 2.45, 2.45, 2.68]}, "by_charge": {"+1": {"is_settled": false, "nearest_atoms_Å": {"O": [2.03, 2.06, 2.06, 2.13]}, "guest_off_its_site_Å": 0.56, "largest_move_of_a_host_atom_Å": 0.42, "percent_of_the_trapped_carrier_on_the_guest": 0}, "0": {"is_settled": false, "nearest_atoms_Å": {"O": [2.01, 2.07, 2.07, 2.15]}, "guest_off_its_site_Å": 0.55, "largest_move_of_a_host_atom_Å": 0.44, "the_cell's_moment_μB": 0, "highest_filled_orbital": {"eV": -0.22, "percent_on_the_guest": 0}, "lowest_empty_orbital": {"eV": 3.82, "percent_on_the_guest": 2}}, "-2": {"is_settled": false, "nearest_atoms_Å": {"O": [2.02, 2.03, 2.03, 2.03]}, "guest_off_its_site_Å": 0.56, "largest_move_of_a_host_atom_Å": 0.77, "the_cell's_moment_μB": 0, "highest_filled_orbital": {"eV": 2.31, "percent_on_the_guest": 0}, "lowest_empty_orbital": {"eV": 3.72, "percent_on_the_guest": 0}}}}, "HSE06": {"moments_and_shares": "Hirshfeld's and Voronoi's, in our DFT code", "nearest_atoms_of_the_replaced_atom_Å": {"O": [2.38, 2.43, 2.43, 2.74]}, "by_charge": {"+2": {"nearest_atoms_Å": {"O": [2.0, 2.08, 2.11, 2.16]}, "guest_off_its_site_Å": 0.51, "largest_move_of_a_host_atom_Å": 0.71, "the_cell's_moment_μB": 0, "highest_filled_orbital": {"eV": -0.23, "percent_on_the_guest": 0}, "lowest_empty_orbital": {"eV": 2.16, "percent_on_the_guest": 0}}, "0": {"nearest_atoms_Å": {"O": [1.99, 2.08, 2.08, 2.2]}, "guest_off_its_site_Å": 0.53, "largest_move_of_a_host_atom_Å": 0.44, "the_cell's_moment_μB": 0, "highest_filled_orbital": {"eV": -0.27, "percent_on_the_guest": 0}, "lowest_empty_orbital": {"eV": 4.5, "percent_on_the_guest": 3}}, "-2": {"nearest_atoms_Å": {"O": [2.03, 2.04, 2.05, 2.05]}, "guest_off_its_site_Å": 0.53, "largest_move_of_a_host_atom_Å": 0.79, "the_cell's_moment_μB": 0, "highest_filled_orbital": {"eV": 2.53, "percent_on_the_guest": 1}, "lowest_empty_orbital": {"eV": 4.41, "percent_on_the_guest": 0}}}}, "DD-RSH-CAM": {"moments_and_shares": "Hirshfeld's and Voronoi's, in our DFT code", "nearest_atoms_of_the_replaced_atom_Å": {"O": [2.35, 2.39, 2.4]}, "by_charge": {"+2": {"nearest_atoms_Å": {"O": [1.97, 2.06, 2.23]}, "guest_off_its_site_Å": 0.51, "largest_move_of_a_host_atom_Å": 0.73, "the_cell's_moment_μB": 0, "highest_filled_orbital": {"eV": -0.3, "percent_on_the_guest": 0}, "lowest_empty_orbital": {"eV": 2.94, "percent_on_the_guest": 0}}, "0": {"nearest_atoms_Å": {"O": [1.96, 2.04, 2.04, 2.38]}, "guest_off_its_site_Å": 0.5, "largest_move_of_a_host_atom_Å": 0.5, "the_cell's_moment_μB": 0, "highest_filled_orbital": {"eV": -0.34, "percent_on_the_guest": 0}, "lowest_empty_orbital": {"eV": 4.99, "percent_on_the_guest": 4}}, "-2": {"nearest_atoms_Å": {"O": [1.97, 2.05, 2.07, 2.07]}, "guest_off_its_site_Å": 0.52, "largest_move_of_a_host_atom_Å": 0.91, "the_cell's_moment_μB": 0, "highest_filled_orbital": {"eV": 2.55, "percent_on_the_guest": 1}, "lowest_empty_orbital": {"eV": 4.92, "percent_on_the_guest": 0}}}}}, "structure": {"host": {"relaxed_in": "r²SCAN", "relaxed_by": "our DFT code", "cell": {"a": 5.916, "b": 11.826, "c": 8.22}, "sites": [["Pb", "4g", 0.2027, 0.1301, 0], ["Pb", "4h", 0.1936, 0.1242, 0.5], ["Zr", "8i", 0.2397, 0.3762, 0.2504], ["O", "4e", 0, 0, 0.2963], ["O", "4f", 0, 0.5, 0.2687], ["O", "4g", 0.1987, 0.9032, 0], ["O", "4h", 0.2235, 0.8446, 0.5], ["O", "8i", 0.0328, 0.2382, 0.2205]], "starting_structure": "a measured one from the Crystallography Open Database"}, "defect_in_r²SCAN": {"supercell_vectors_Å": [[-5.916, 0.0, 8.22], [5.916, 0.0, 8.22], [0.0, 11.826, 0.0]], "the_16_nearest_atoms_from_the_guest_by_charge_Å": {"+1, not settled": [["O", -1.98, -0.46, 0.0], ["O", -0.4, 1.28, 1.56], ["O", -0.4, 1.28, -1.56], ["O", 0.46, -2.07, 0.0], ["O", -0.75, -1.39, 2.49], ["O", -0.75, -1.4, -2.49], ["Zr", -2.22, 0.12, 2.12], ["Zr", -2.22, 0.12, -2.12], ["Pb", -1.81, -2.88, 0.0], ["O", 2.26, -1.29, 2.28], ["O", 2.26, -1.3, -2.27], ["Zr", 0.86, -2.75, 2.06], ["Zr", 0.86, -2.75, -2.06], ["O", 1.15, 3.43, 0.0], ["O", 2.54, 1.83, -1.9], ["O", 2.54, 1.83, 1.9]], "0, not settled": [["O", -1.99, -0.28, 0.0], ["O", -0.34, 1.24, 1.62], ["O", -0.34, 1.24, -1.62], ["O", 0.47, -2.1, 0.0], ["O", -0.76, -1.44, 2.47], ["O", -0.75, -1.44, -2.47], ["Zr", -2.23, 0.09, -2.07], ["Zr", -2.23, 0.09, 2.07], ["O", 2.26, -1.33, 2.27], ["O", 2.27, -1.34, -2.27], ["Pb", -1.93, -2.94, 0.0], ["Zr", 0.84, -2.8, 2.03], ["Zr", 0.84, -2.8, -2.03], ["O", 1.17, 3.39, 0.0], ["Zr", 0.72, 2.97, 2.0], ["Zr", 0.72, 2.97, -2.0]], "-2, not settled": [["O", 0.37, -1.98, 0.0], ["O", -0.35, 1.07, 1.69], ["O", -0.35, 1.07, -1.69], ["O", -1.99, -0.38, 0.0], ["O", -0.72, -1.63, 2.45], ["Zr", -2.21, -0.11, 2.09], ["O", -0.72, -1.63, -2.47], ["Zr", -2.2, -0.1, -2.1], ["O", 1.13, 3.01, 0.0], ["O", 2.54, 1.5, 1.82], ["O", 2.54, 1.5, -1.83], ["Pb", -1.92, -2.96, 0.0], ["Zr", 0.76, 2.83, 2.01], ["Zr", 0.76, 2.82, -2.02], ["O", 2.35, -1.59, 2.22], ["O", 2.35, -1.6, -2.22]]}}}, "notes": {"on all the methods": ["The perfect crystal gains by a distortion that a defect or a carrier set off in another calculation, so it is probably unstable at 0 K. These numbers count from the undistorted form, and a state whose cell has taken up that distortion comes out too low.", "Charges from +2 to −2 were calculated, in a supercell of 80 atoms whose images lie 10.1 Å apart. There, at one mean-value k-point, away from Γ, VASP relaxed 107 defect structures with PBEsol, and then, with r²SCAN, the best at each charge that the defect held. A relaxation stops, often at its first step in the second functional, once it is predicted to gain under 4 meV more in the first or 8 meV in the second (16 after its first step), and that gain is counted. One that runs out of steps may have up to 50 meV left. The size correction (after Kumagai and Oba) uses a static permittivity of 46 to 157 by axis. Of the structures in PBEsol, 48 began from random distortions on the reported site, at charges of +2, 0, −1 and −2, and 14 of these came to no usable end. Where PBEsol left other forms near the best there, the lowest few were relaxed in r²SCAN too. That stage, with its finds carried to nearby charges, lowered the first supercell's own state by 0.97 eV at +2. Each of two sites of Pb had its own search through the charges. The numbers here are for the site Pb1, on which the defect costs least in r²SCAN, to within 0.1 eV, in mid-gap.", "The levels on the other site are only for information, and are from r²SCAN's energies in the first supercell, counted from HSE06's valence-band top. On Pb2 it costs 0.08 eV more in mid-gap, and has (+2/+1) unsettled at 0.07 eV; (+1/0) at 0.39 eV; (0/−2) at 3.55 eV; (−2/−4) at 3.63 eV.", "An electron that might trap itself beside it wasn't sought.", "This Mg has its usual valence at a charge of 0, so at −2 the last electrons may be trapped on the host's atoms beside it.", "Only the nearest neighbours are listed, so longer bonds may be left out.", "An element's sites are numbered in the order in which the structure lists them.", "Every value leaves out spin–orbit coupling, which in r²SCAN narrows the host's gap by 0.29 eV (9%).", "The host was relaxed with its symmetry kept. On a coarser k-mesh that both codes took, VASP's gap with the supercell's PAW files differs from our DFT code's in HSE06 by +0.016 eV (+0.4%), and in DD-RSH-CAM by +0.048 eV (+1.1%). The conduction-band bottom is set by our DFT code's gap, so depths below it from VASP's cells would change by as much against VASP's own.", "DD-RSH-CAM's share of exact exchange comes from the electronic permittivity in r²SCAN, and wasn't made self-consistent. Fitted to the screening in the random-phase approximation on r²SCAN's bands, its inverse range is 1.36 Å⁻¹.", "The search can still miss a lower structure. In 91 settled defects of a random sample, twelve further random starting structures at each charge that they held lowered the least energy at some Fermi level by over 0.1 eV in 11, in r²SCAN's first supercell. The median of those falls was 0.4 eV (17% of the gap), and the largest 1.9 eV. Counting unstable charges too, 27 of 424 states fell by over 0.1 eV. This record's values include no such further random structures.", "To scale any error here, 0.1 eV is 2.6% of this crystal's gap in HSE06. The tests and other runs of ours that the methods' notes cite mostly used earlier builds of the programs."], "on r²SCAN": ["Aligned by the mean electrostatic potential, HSE06's valence-band top lies 0.45 eV below r²SCAN's, and its conduction-band bottom 0.14 eV above r²SCAN's, whose gap is 3.27 eV with the supercell's settings. Unless it is said below, a deep level stays put while those edges move, so its depth changes by that edge's shift.", "With r²SCAN, VASP also relaxed the states that are stable or nearly so in a larger supercell, of 160 atoms whose images lie 14.4 Å apart, and corrected them likewise. That changed their energies by +0.01 eV at +1 with the hole trapped, +0.02 eV at 0, −0.03 eV at −1 and −0.10 eV at −2. The results include those changes, while the structures and the relaxation that follows a capture are the first cell's. Any other charge takes the change of the nearest one that was repeated without a trapped carrier. Counting from the valence-band top, the first cell alone gave (+1/0) at 0.30 eV; (0/−2) at 3.61 eV. Not all of that is settled.", "The level (0/−2) takes more than one electron at once (negative U), and there the charge −1 lies 0.34 eV higher.", "At a charge of 0, it has 4 O at 2.01 to 2.15 Å, where Pb had 4 O at 2.41 to 2.68 Å, and lies 0.6 Å off the site. At a charge of −2, it has 4 O at 2.03 Å, where Pb had 4 O at 2.41 to 2.68 Å, and lies 0.6 Å off the site, and one O atom has moved 0.8 Å towards the defect's site. At a charge of +1 the defect has the localised hole. 28% of its orbital is on one Pb, with 45% in all on three O nearby. The Pb's 4 bonds to O, of 2.43 to 2.66 Å, shorten by between 0.13 and 0.23 Å.", "These energies put the crystal 34 meV per atom above its competing phases of other formulas, so it is taken as level with them, which narrows the chemical potentials' range or fixes them.", "At a charge of −2 the defect can capture a hole from the valence-band top, which frees 3.20 eV. Of that relaxation, 0.19 eV is the correction for the cell's size, mostly for the ions' polarisation beyond it. The motion and its forces are only those within the cell. By the forces that set off that motion, the phonons' mean energy is 46 meV. That makes the band 0.43 eV wide at half its height in the cold, and 0.51 eV at 300 K. The two states' parabolas cross 2.2 eV up, which is the classical barrier to capture without light. Any error in HSE06's gap passes into these energies. This capture is at the level (−1/−2), 3.20 eV above the valence-band top and 0.65 eV below the conduction-band bottom. That isn't among the levels above, since the state at a charge of −1 misses being stable by 0.34 eV where it comes nearest. In that state, with one unpaired electron and 56% of the atoms' spin on one Pb and two Zr, it has 4 O at 2.01 to 2.05 Å, where Pb had 4 O at 2.41 to 2.68 Å, and lies 0.6 Å off the site. Stiff modes rule the phonons' mean energy, and far softer ones the atoms' motion, so that Huang–Rhys factor can't be trusted. The hole is taken from its band's edge, though by this method it first traps itself in this crystal, by perhaps 0.29 eV, which would lower the zero-phonon line by as much. In our tests of an earlier version of this method in GaN, emission peaks were 0.15 to 0.9 eV too low, or 4 to 26% of its gap.", "These further numbers aren't settled. A state at a charge of +2 isn't counted, since this method can't put a further, loosely held hole on the same footing as the trapped first one. If it is counted, then by r²SCAN's own states, at +2, 0, −1 and −2, without the trapped one, (+2/0) lies 0.49 eV above the valence-band top.", "The charge +1 may not be stable, since r²SCAN's own state with two holes binds each more deeply, so its energy and levels aren't settled.", "These numbers aren't settled, and are only for information. The charges that came out stable are +1, 0 and −2. With the Fermi level at the valence-band top, the formation energy came out at 1.03 eV at a charge of +1. A localised carrier's energy is from an orbital of the distorted cell without it, and moves with its band edge from r²SCAN to HSE06. Counted from the valence-band top, the runs put the level (+1/0) at 0.31 eV.", "O₂ is taken as no richer than at 1000 K and 1 bar, and all else is at 0 K.", "In GaN, two holes that spread as far over their neighbours as this one still came out about 0.2 eV too deep, or 6% of its gap, in the larger supercell. In such a compound of Pb, HSE06's gap may be too wide as well as too narrow, and the levels' depths err with it. The edges' error also passes into the formation energies of charged states, and of those with a shallow or localised carrier.", "The chemical potentials rest on energies at 0 K in r²SCAN, by our DFT code, of the elements, the host and any competing phases, each relaxed within its symmetry and searched for lower magnetic states in small cells. Those phases were picked from lists of known and predicted crystals by earlier calculations and learned potentials' estimates, so one may have been missed. Unmeasured cells that seem to be only the host with a little of the guest weren't counted.", "The formation energy depends only on the difference between the two chemical potentials, and other pairs may give the same.", "Between the charges 0 and −2 this Mg's Bader charge changes by only 0.01 e, so the carriers that make that difference probably lie mostly on the host's atoms."], "on HSE06": ["Our DFT code then relaxed the perfect cell and six of the defect's structures in HSE06, on the same lattice. The perfect cell's atoms moved by up to 0.05 Å, which gained 0.07 eV, and the defect's structures were given the same moves beforehand. The valence-band top and the gap of 3.92 eV are HSE06's by our DFT code for the crystal's own cell, whose atoms were relaxed likewise, but on a k-mesh and with its symmetry kept. That widened the gap by 0.07 eV.", "At each structure's end our DFT code searched for a lower electronic state, with the net spin free. The atoms were held in that search, so it can miss a state that is lower only once they have moved. For the states that count it found none more than 0.03 eV lower.", "At a charge of −1 the defect was also relaxed from the structure and spin that it has in DD-RSH-CAM, which gave no clearly lower state that it holds tightly.", "With r²SCAN, VASP also relaxed the states that are stable or nearly so in a larger supercell, of 160 atoms whose images lie 14.4 Å apart, and corrected them likewise. That changed their energies by +0.01 eV at +1, +0.02 eV at 0, −0.03 eV at −1 and −0.10 eV at −2. HSE06 wasn't run in that cell, and its energies at those charges are given the same changes. Any other charge takes the change of the nearest one that was repeated without a trapped carrier. Where its own hole is spread and not trapped, that state takes the change of the one without it.", "As the Fermi level rises through the gap, the defect's charge goes from +2 to 0, then −2. (+2/0) lies 0.43 eV above the valence-band top and 3.49 eV below the conduction-band bottom. It takes more than one electron at once (negative U), and there the charge +1 lies 0.31 eV higher. (0/−2) lies 3.50 eV above the valence-band top and 0.42 eV below the conduction-band bottom. It takes more than one electron at once (negative U), and there the charge −1 lies 0.37 eV higher.", "Counting from the valence-band top, the study from r²SCAN's energies, in HSE06's gap of 3.85 eV on r²SCAN's structure, has (+1/0) at 0.31 eV; (0/−2) at 3.54 eV. That study's energy at a charge of +1 isn't plain r²SCAN's, whose self-interaction tends to spread a carrier. The trapped hole's energy is taken from its orbital, as calculated in the same structure without that carrier. Not all of that study's levels are settled.", "At a charge of 0, it has 4 O at 1.99 to 2.20 Å, where Pb had 4 O at 2.37 to 2.74 Å, and lies 0.5 Å off the site. At a charge of +2, it has 4 O at 2.00 to 2.16 Å, where Pb had 4 O at 2.37 to 2.74 Å, and lies 0.5 Å off the site, and 2 O atoms have moved 0.6 to 0.7 Å off their sites. At a charge of −2, it has 4 O at 2.03 to 2.05 Å, where Pb had 4 O at 2.37 to 2.74 Å, and lies 0.5 Å off the site, and one O atom has moved 0.8 Å towards the defect's site.", "The defect's own relaxation in HSE06 gained 0.06 eV at +2, 0.03 eV at +1, 0.02 eV at 0, 0.03 eV at −1 and 0.05 eV at −2. With self-interaction taken out, the study in r²SCAN traps a hole 0.31 eV from the valence-band top, at a charge of +1. Methods can differ by half an eV or more on such a carrier, even on one structure.", "The following capture's numbers are only for information, and aren't settled, since one of its two states isn't counted as stable. At a charge of −2 the defect can capture a hole from the valence-band top, which frees 3.14 eV. The atoms then move, by 5.4 amu^½ Å in mass-weighted distance, and give 0.69 eV to phonons, so the emission peaks at 2.44 eV. Of that relaxation, 0.18 eV is the correction for the cell's size, mostly for the ions' polarisation beyond it. The motion and its forces are only those within the cell. By the forces that set off that motion, the phonons' mean energy is 48 meV, and so the Huang–Rhys factor is 15. That makes the band 0.43 eV wide at half its height in the cold, and 0.50 eV at 300 K. The two states' parabolas cross 2.1 eV up, which is the classical barrier to capture without light. Any error in HSE06's gap passes into these energies. This capture is at the level (−1/−2), 3.14 eV above the valence-band top and 0.79 eV below the conduction-band bottom. That isn't among the levels above, since the state at a charge of −1 misses being stable by 0.37 eV where it comes nearest. In that state, with one unpaired electron and 58% of the atoms' spin on one Pb and two Zr, it has 4 O at 2.01 to 2.09 Å, where Pb had 4 O at 2.37 to 2.74 Å, and lies 0.5 Å off the site.", "In such a compound of Pb, HSE06's gap may be too wide as well as too narrow, and the levels' depths err with it.", "This Mg has no valence electron left to give once the defect's charge is 0, so at +2 the further holes are on the host's atoms."], "on DD-RSH-CAM": ["Our DFT code then relaxed the perfect cell and six of the defect's structures in DD-RSH-CAM, on the same lattice. The perfect cell's atoms moved by up to 0.17 Å, which gained 0.35 eV, and the defect's structures were given the same moves beforehand. The valence-band top and the gap of 4.42 eV are DD-RSH-CAM's by our DFT code for the crystal's own cell, whose atoms were relaxed likewise, but on a k-mesh and with its symmetry kept. That widened the gap by 0.08 eV. DD-RSH-CAM's share of exact exchange falls from 100% at short range to 18% at long range, which is the inverse of the crystal's electronic permittivity, and is half way between at 0.4 Å. Where a band edge is made of d levels whose shell isn't full, DD-RSH-CAM's gap can be far too wide: by 1 to 3 eV in the monoxides from MnO to NiO (Liu et al., 2020, J. Phys.: Condens. Matter 32, 015502). In our tests it is 0.7 eV too wide in TiO₂, whose shell is empty, and in LiCoO₂, whose cobalt has no moment, it is 6.5 eV where HSE06 gives 4.2.", "At each structure's end our DFT code searched for a lower electronic state, with the net spin free. The atoms were held in that search, so it can miss a state that is lower only once they have moved. For the states that count it found none more than 0.03 eV lower.", "At a charge of −1 the defect was also relaxed from the structure and spin that it has in HSE06, which gave no clearly lower state that it holds tightly.", "With r²SCAN, VASP also relaxed the states that are stable or nearly so in a larger supercell, of 160 atoms whose images lie 14.4 Å apart, and corrected them likewise. That changed their energies by +0.01 eV at +1, +0.02 eV at 0, −0.03 eV at −1 and −0.10 eV at −2. DD-RSH-CAM wasn't run in that cell, and its energies at those charges are given the same changes. Any other charge takes the change of the nearest one that was repeated without a trapped carrier. Where its own hole is spread and not trapped, that state takes the change of the one without it.", "As the Fermi level rises through the gap, the defect's charge goes from +2 to 0, then −2. (+2/0) lies 0.72 eV above the valence-band top and 3.70 eV below the conduction-band bottom. It takes more than one electron at once (negative U), and there the charge +1 lies 0.24 eV higher. (0/−2) lies 3.75 eV above the valence-band top and 0.67 eV below the conduction-band bottom. It takes more than one electron at once (negative U), and there the charge −1 lies 0.35 eV higher.", "Counting from the valence-band top, the study from r²SCAN's energies, in HSE06's gap of 3.9 eV, has (+1/0) at 0.31 eV; (0/−2) at 3.54 eV. That puts (+1/0) 3.55 eV and (0/−2) 0.31 eV below HSE06's conduction-band bottom. That study's energy at a charge of +1 isn't plain r²SCAN's, whose self-interaction tends to spread a carrier. The trapped hole's energy is taken from its orbital, as calculated in the same structure without that carrier. Not all of that study's levels are settled.", "At a charge of 0, it has 4 O at 1.96 to 2.38 Å, where Pb had 3 O at 2.34 to 2.38 Å, and lies 0.5 Å off the site. At a charge of +2, it has 4 O at 1.97 to 2.23 Å, where Pb had 3 O at 2.34 to 2.38 Å, and lies 0.5 Å off the site, and 4 O atoms have moved 0.6 to 0.7 Å off their sites. At a charge of −2, it has 4 O at 1.97 to 2.07 Å, where Pb had 3 O at 2.34 to 2.38 Å, and lies 0.5 Å off the site, and one O atom has moved 0.9 Å towards the defect's site.", "The defect's own relaxation in DD-RSH-CAM gained 0.31 eV at +2, 0.24 eV at +1, 0.11 eV at 0, 0.20 eV at −1 and 0.39 eV at −2. With self-interaction taken out, the study in r²SCAN traps a hole 0.31 eV from the valence-band top, at a charge of +1. Methods can differ by half an eV or more on such a carrier, even on one structure.", "The following capture's numbers are only for information, and aren't settled, since one of its two states isn't counted as stable. At a charge of −2 the defect can capture a hole from the valence-band top, which frees 3.40 eV. The atoms then move, by 6.5 amu^½ Å in mass-weighted distance, and give 0.76 eV to phonons, so the emission peaks at 2.64 eV. Of that relaxation, 0.19 eV is the correction for the cell's size, mostly for the ions' polarisation beyond it. The motion and its forces are only those within the cell. By the forces that set off that motion, the phonons' mean energy is 49 meV, and so the Huang–Rhys factor is 16. That makes the band 0.45 eV wide at half its height in the cold, and 0.53 eV at 300 K. The two states' parabolas cross 2.3 eV up, which is the classical barrier to capture without light. Any error in DD-RSH-CAM's gap passes into these energies. This capture is at the level (−1/−2), 3.40 eV above the valence-band top and 1.02 eV below the conduction-band bottom. That isn't among the levels above, since the state at a charge of −1 misses being stable by 0.35 eV where it comes nearest. In that state, with one unpaired electron and 32% of the atoms' spin on one Pb, it has 4 O at 1.98 to 2.09 Å, where Pb had 3 O at 2.34 to 2.38 Å, and lies 0.5 Å off the site, and one O atom has moved 0.8 Å towards the defect's site.", "This Mg has no valence electron left to give once the defect's charge is 0, so at +2 the further holes are on the host's atoms."]}, "run_times": ["HSE06 single point, with a search for lower states, in our DFT code, 2 runs (80 atoms): 435 to 675 s each on 8 vCPUs (AMD EPYC, Intel Xeon).", "HSE06 relaxation, with a search for lower states, in our DFT code, 7 runs (80 atoms): 530 to 2,056 s each on 8 vCPUs (AMD EPYC, Intel Xeon).", "HSE06 band edges of the host in our DFT code (40 atoms): 43 s on 16 vCPUs (AMD EPYC).", "HSE06 relaxation of the host's own cell in our DFT code (40 atoms): 519 s on 8 vCPUs (Intel Xeon).", "HSE06 band edges of the host in our DFT code (40 atoms): 272 s on 8 vCPUs (Intel Xeon).", "DD-RSH-CAM single point, with a search for lower states, in our DFT code, 2 runs (80 atoms): 714 to 997 s each on 8 vCPUs (AMD EPYC).", "DD-RSH-CAM relaxation, with a search for lower states, in our DFT code, 8 runs (80 atoms): 1,310 to 6,730 s each on 8 vCPUs (AMD EPYC, Intel Xeon).", "DD-RSH-CAM band edges of the host in our DFT code (40 atoms): 105 s on 16 vCPUs (AMD EPYC).", "DD-RSH-CAM relaxation of the host's own cell in our DFT code (40 atoms): 431 s on 8 vCPUs (AMD EPYC).", "DD-RSH-CAM band edges of the host in our DFT code (40 atoms): 444 s on 8 vCPUs (Intel Xeon).", "HSE06 single point of a reference in our DFT code, 2 runs (1 to 2 atoms): 18 to 24 s each on 8 vCPUs (AMD EPYC).", "r²SCAN single point, with a search for lower states, in our DFT code, 4 runs (80 atoms): 49 to 149 s each on 8 vCPUs (AMD EPYC, Intel Xeon).", "r²SCAN single point of a reference in our DFT code, 2 runs (1 to 2 atoms): 4 s each on 8 vCPUs (AMD EPYC)."]}